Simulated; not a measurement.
{"title": "Electromigration: the electrons' wind on dissolved Si as it jumps into a vacancy of W", "method": "Plane-wave PAW DFT, at 570 eV with a Fermi–Dirac smearing of 0.1 eV and no spin–orbit coupling, in a cell of 64 sites at the cold lattice. r²SCAN relaxed this named jump's ends, from shaken starts, and its path, by a nudged elastic band of five images, and searched its start and top for lower electronic states. Other routes through the crystal weren't searched here. On a spline through that band, and with no further relaxation, 9 images (half of them by symmetry) gave self-consistent Hamiltonians on 5×5×5 k-points, which the program projected on s, p and d orbitals on 2×2×2. The highest energy is that of a parabola through the top three. The wind is from our own script, and not from that program. It sets each Hamiltonian into the infinite crystal, solves for the scattered waves at the Fermi level (broadened by 0.06 eV) to all orders, fills them as a current would with one relaxation time for all, and sums their work on the atom and its yielding neighbours. Between images it interpolates the Hamiltonians by a cubic, and takes more points of that wherever the force peaks. PBEsol, RPBE and LAK take the same path, scaled to each one's own volume of the crystal, and start from the same spin state. This is a jump in the bulk, whereas atoms in a thin line mostly move along its boundaries and faces. LAK's energies aren't given.", "our tests": "From cells of 64 sites to ones of 108 or 125, r²SCAN's K changed by 1 to 11% for the own atoms of Al, Cu and Mo, by 9 µΩ·cm (over half of a value near zero) for Rh's, and by 40% for Ni in NiAl. From about 100 sites to twice as many, it changed by 7% for that jump and by 4% for one of Al in CuAl2. Twice as many images changed it by 2% or less for Mn in Cu and Nb in Al3Nb, by 3 and 12 µΩ·cm (17% and nearly all, of values near zero) for Ir in IrAl and Rh in RhSi, and by 6 to 48% for Co in Cu, Rh, Ir, W and Co2Si, whose electronic state seems to switch on the way. A band of 11 images changed it by at most 5% in five crooked jumps, and twice the broadening raised Mo's by 11%. On unrelaxed jumps in PBEsol, a rough second route through the program's own linear response gave the force at the top within about 15% in Cu and Al and 35% in Mo. The single relaxation time is untested, and matters most where electrons and holes nearly cancel.", "lab check": "This method missed its lab check. Against 14 firmly measured effective charges times resistivities, nearly all in noble or simple metals, the main method had the wrong sign in 1 (sodium, whose cold cell distorted), and erred by a factor of 1.7 on average, with a wrong sign counted as tenfold. Against 14 less certain ones it had the wrong sign in 4, and the factor was 3.3. In transition metals its sign was wrong in 3 of 4. Most measurements include the direct force, and laboratories differ severalfold. We found none for Ru, Mo, Rh, Ir, W or a compound.", "host": {"formula": "W", "structure": "bcc", "space group": "Im-3m (229)", "a, b and c in r²SCAN, Å": [3.169, 3.169, 3.169]}, "jump": {"sites": "from the W site to another", "length, Å": 2.74, "in units of a, b and c": [0.5, 0.5, 0.5]}, "result": {"about": "K is the current's work over the whole jump, divided by the jump's length, the charge e and the current density. It's negative where the atom is pushed along the electrons' flow, towards the anode, and K over the metal's resistivity is the wind's part of this jump's effective charge Z*. The field's direct force isn't in it. An element's measured Z* combines all the jumps that carry it through the crystal, and a solute's also has the flow of vacancies around it.", "the wind's coefficient K, in µΩ·cm, for a current along the jump": {"r²SCAN": 54, "PBEsol": 51, "RPBE": 52, "LAK": 46}, "K with the Fermi level 0.05 eV lower and higher, in r²SCAN": [54, 53], "direction": "As calculated, with the current along the jump, the wind pushes it against the electrons' flow in each method, and their range is 16% of their mean. K's real sign may be the opposite, since this method often had the wrong sign against the few, uncertain measurements in transition metals.", "the size of its mean force at 10 MA/cm², in r²SCAN, eV/µm": 0.054, "the highest energy over the start, with no current, eV": {"r²SCAN": 0.36, "PBEsol": 0.3, "RPBE": 0.23}, "rates": {"about": "The common logarithm of (kT/h) exp(−E/kT), per second, for this jump once the vacancy is there, with the highest energy as E. The prefactor is assumed, so it may be a power of ten or two off. In our tests, larger cells changed such barriers by up to 7%, or by up to about 2.5 powers of ten at 105 °C.", "105 °C": {"r²SCAN": 8.1, "PBEsol": 8.9, "RPBE": 9.8}, "400 °C": {"r²SCAN": 10.5, "PBEsol": 10.9, "RPBE": 11.4}}}, "along the path, in r²SCAN": {"the atom's progress along the jump at each image, Å": [0.15, 0.46, 0.76, 1.07, 1.37, 1.68, 1.98, 2.29, 2.59], "energy at each image, eV": [0.0, 0.07, 0.2, 0.32, 0.36, 0.32, 0.2, 0.07, 0.0], "K in each stretch between images, µΩ·cm": [143, 64, 21, 17, 17, 21, 64, 143], "its nearest atoms in r²SCAN, Å": {"at the start": ["3 W at 2.71", "1 W at 2.78", "2 W at 2.79", "1 W at 2.89", "3 W at 3.03", "3 W at 3.24"], "at the top": ["6 W at 2.62"]}, "the whole defect's resistivity, µΩ·cm per at.%": {"by our script, with Ziman's formula, along the jump": {"at the start": 17.5, "at the middle image": 17.1}}}, "series": ["The electrons' wind on dissolved Si in conductors for wiring", "The electrons' wind on atoms that jump 2.74 Å into a vacancy of W"], "structures, in r²SCAN": {"crystal": {"primitive vectors, Å": [[-1.5845, 1.5845, 1.5845], [1.5845, -1.5845, 1.5845], [1.5845, 1.5845, -1.5845]], "atoms, Å": ["W 0 0 0"], "supercell, in primitive vectors": [[4, 0, 0], [0, 4, 0], [0, 0, 4]]}, "the jump's two sites, Å": [[0.0, 0.0, 0.0], [1.5845, 1.5845, 1.5845]], "the atom and its nearest at the start, from its first site": ["Si 0.09 0.089 0.088", "W 1.596 1.597 -1.582", "W -1.581 1.596 1.595", "W 1.598 -1.581 1.597", "W 1.582 -1.573 -1.573", "W -1.572 -1.572 1.583", "W -1.575 1.583 -1.574", "W -1.579 -1.58 -1.579", "W 3.117 0.021 0.022", "W 0.019 3.118 0.019", "W 0.022 0.021 3.118", "W -0.004 -0.003 -3.145", "W -0.004 -3.146 -0.003", "W -3.146 -0.003 -0.004", "W 3.15 3.149 0.015", "W 0.015 3.15 3.15", "W 3.152 0.015 3.151"], "the atom and its nearest at the top, from its first site": ["Si 0.792 0.792 0.792", "W 3.153 -0.012 -0.011", "W -1.568 1.597 1.595", "W 1.596 1.597 -1.569", "W -0.011 -0.012 3.154", "W 1.599 -1.569 1.598", "W -0.015 3.154 -0.013", "W -1.568 -1.569 1.567", "W 3.153 3.153 0.018", "W 0.017 3.154 3.153", "W 1.567 -1.569 -1.569", "W -1.571 1.568 -1.571", "W 3.156 0.017 3.155", "W 4.733 1.589 1.59", "W 1.589 4.732 1.589", "W 1.59 1.588 4.732", "W -0.005 -3.148 -0.004", "W -0.005 -0.004 -3.148", "W -3.148 -0.004 -0.005", "W 3.164 3.164 3.164", "W -1.58 -1.579 -1.579"]}, "run_times": ["r²SCAN relaxation of the perfect crystal (1 atoms): 5 s on 8 vCPUs (AMD EPYC).", "r²SCAN relaxations and nudged elastic band in the DFT code (63 atoms): 4,354 s on 16 vCPUs (AMD EPYC).", "r²SCAN single points along a jump, with their models in local orbitals, in the DFT code (63 atoms): 987 s on 16 vCPUs (AMD EPYC).", "PBEsol stresses of the perfect crystal, for its volume, in the DFT code (1 atoms): 7 s on 8 vCPUs (AMD EPYC).", "PBEsol single points along a jump, with their models in local orbitals, in the DFT code (63 atoms): 550 s on 16 vCPUs (AMD EPYC).", "RPBE stresses of the perfect crystal, for its volume, in the DFT code (1 atoms): 7 s on 8 vCPUs (AMD EPYC).", "RPBE single points along a jump, with their models in local orbitals, in the DFT code (63 atoms): 494 s on 16 vCPUs (AMD EPYC).", "LAK stresses of the perfect crystal, for its volume, in the DFT code (1 atoms): 7 s on 8 vCPUs (AMD EPYC).", "LAK single points along a jump, with their models in local orbitals, in the DFT code (63 atoms): 614 s on 16 vCPUs (AMD EPYC).", "r²SCAN residual resistivity in the DFT code (63 atoms): 80 s on 16 vCPUs (AMD EPYC)."]}